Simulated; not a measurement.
{"fragment": "Co(acac)3", "formula": "CoC15H21O6", "covered_by": "I*, 6 in the cell, or 4.0 a nm²", "abbreviations": {"acac": "acetylacetonate, C5H7O2"}, "face": "CoSi₂(111)", "about": "Part of a network of reactions for the thermal atomic layer deposition of CoSi2 on itself. The slab was cut from the crystal at rev-vdW-DF2's lattice (a = 5.349 Å), and is 10.7 Å thick, with its lowest 50% of atoms held and Si outermost. In rev-vdW-DF2 it had the lowest surface energy of 18 endings of 9 low-index faces that aren't polar, each in its smallest cell, at chemical potentials midway between those of the film's equilibria with its two neighbouring solids. In rev-vdW-DF2's tests of this slab with Cl, CO and an adatom, a finer k-mesh than the energies' moved an energy of adsorption by up to 0.02 eV (1.6%), a wider cell (where the site was the same) by 0.01 eV (1.2%), and more held layers by 0.09 eV (7.5%), where the percentages are of those energies' mean size.", "method": "Plane-wave PAW DFT in our DFT code. rev-vdW-DF2 made the structures and vibrations, from starts that learned potentials proposed, and r²SCAN+rVV10, optB88-vdW and RPBE are single points on those structures. optB88-vdW is close kin to rev-vdW-DF2, so their agreement shows little. RPBE has no dispersion, so it binds large fragments too weakly, to the slab and to each other. A star marks what is adsorbed. Energies are electronic, with no zero-point energy unless they say so. PET-MAD ran with D3 dispersion. The slab is Co48Si96, with its lowest 72 atoms held, in a cell of 1.49 nm² by 32.5 Å, with a dipole correction. Its k-mesh is 2×2 shifted for structures and 3×3 shifted for energies, which are extrapolated from a Gaussian smearing of 0.2 eV. Each energy had a search for lower electronic states. rev-vdW-DF2's also tested for a magnet, and the other methods have spin only where it found one. In a bond or a structure the slab's atoms are marked (s) and the layer's (l), and z is from the slab's highest atom under the layer alone. Atoms count as bonded within 1.22 times the sum of their covalent radii plus 0.1 Å, and hollows of different stacking aren't told apart. Wavenumbers are with the slab held still, so by the reduced mass the stretch of a bond to one of its atoms is too low, by up to about half where that atom is much the lighter. The layer is held still too, so the stretch of a heavy atom's bond to one of its light atoms can be several times too low. The layer's copies are spectators, and whatever the equation names is added to them. Every structure has that same count, which stay whole on the slab but are arranged anew, and its energy is taken against the layer alone, as its own search arranged it, which needn't be the lowest way. What is added can squeeze the spectators into the rest of a small cell, which can cost more than on a wide face at this coverage. Only a metal atom that is added, bare or in a complex, may bond to spectators, and not if one of its ligands is their like. Any other bond to one counts as another species, and so as another step. Whether such a layer would form, or last at a process's temperature, isn't tested here.", "the_layer_alone_in_rev-vdW-DF2": {"copies_by_their_bonds": {"I to 1 Co and 1 Si": 6}}, "known_errors": ["Against 9 binding energies of H, O and small molecules on Ru, Rh and Ir, derived from measurements, the mean absolute error was 0.33 eV (29% of the mean size) in rev-vdW-DF2, 0.49 (43%) in r²SCAN+rVV10, 0.33 (29%) in optB88-vdW and 0.29 (25%) in RPBE. In rev-vdW-DF2, all of them were too strong. RPBE's error is mostly that of NH₃ and two alkanes, which it binds too weakly or not at all. In rev-vdW-DF2, 7 differences between them of over 0.2 eV (0.61 on average) were 25% off, and 100% had the right sign. So rev-vdW-DF2 missed our pass mark (0.2 eV and 25%, with differences under 50% off and 85% right in sign). Trends between faces are barely tested. No measured case had a halogen, a precursor or a large ligand, or was on Mo or a compound.", "In all 26 whole reactions that were checked against tabulated enthalpies (of metal halides, carbonyls and RuO₄), all four methods put the way from the gaseous precursor to the film too far uphill, by a mean 1.6 to 1.9 eV a molecule (47% to 57% of the mean size). Their spread doesn't show this error, and how it's shared among the steps is unknown.", "That check is of clean faces. Among spectators only two values were checked, water's binding among O on Ru and CO's barrier to burning among O on Rh (with 0.44 of a layer, against the measured 0.5), and the mean absolute error was 0.18 eV (20% of the mean size) in rev-vdW-DF2, 0.33 (37%) in r²SCAN+rVV10, 0.18 (21%) in optB88-vdW and 0.27 (30%) in RPBE. These are too few for a pass.", "A lower arrangement may exist. A fragment that is no step's reactant has seldom had such a start.", "Of 161 random states and tops on covered faces, a search twice as long from another seed found one lower by over 0.1 eV for 29 (18%), by 1.12 eV at most, and only a higher one for 25. It found one for 1 of the 2 that had none.", "In 14 random cases with no spin in the narrower cells, VASP's r²SCAN+rVV10 gave the saddles' heights over their two ends within 0.008 eV of this program's on average (1.0% of their mean size), and 0.04 eV at worst."], "search": "The learned potential PET-MAD relaxed 56 starts, and then 32 changes to the lowest. The starts brought the free molecule down onto the layer or into a hole in it, or took its poses from the clean face, so a lower form may lie behind a barrier. One more had DFT's state on the clean face, held while the spectators settled. Another learned potential relaxed the lowest again. DFT relaxed 4 of the proposed structures.", "reaction": "Co(acac)3(g) → Co(acac)3*", "its_energy_eV": {"covered": {"rev-vdW-DF2": -1.01, "r²SCAN+rVV10": -1.13, "optB88-vdW": -1.33, "RPBE": 0.48, "range": "1.81 eV, 183% of their mean size (0.32 eV without RPBE)", "signs": "differ, but only by RPBE's"}, "clean": {"rev-vdW-DF2": -0.93, "r²SCAN+rVV10": -1.28, "optB88-vdW": -1.08, "RPBE": 1.53}}, "rise_from_the_clean_face_eV": {"rev-vdW-DF2": -0.08, "r²SCAN+rVV10": 0.15, "optB88-vdW": -0.25, "RPBE": -1.05, "range": "1.20 eV, 314% of their mean size (0.40 eV without RPBE)", "signs": "differ"}, "in_rev-vdW-DF2": {"bonded": "it lies clear of the slab", "bonded_on_the_clean_face": "C to 1 Si; C to 1 Co; O to 1 Si", "bonds_to_the_slab_Å": "none, and the nearest contact is 3.39 Å", "own_bonds_Å": {"C2–C6": 1.5, "Co1–O7": 1.89, "C6–O7": 1.28, "C6–C8": 1.4, "C8–C10": 1.4, "C10–C11": 1.51, "Co1–O15": 1.89, "C10–O15": 1.28, "C16–C20": 1.51, "Co1–O21": 1.89, "C20–O21": 1.28, "C20–C22": 1.4, "C22–C24": 1.4, "C24–C25": 1.5, "Co1–O29": 1.89, "C24–O29": 1.28, "C30–C34": 1.51, "Co1–O35": 1.89, "C34–O35": 1.28, "C34–C36": 1.4, "C36–C38": 1.4, "C38–C39": 1.51, "Co1–O43": 1.88, "C38–O43": 1.28}, "bader_charge_e": -0.08, "bader_charges_e": {"Co1": 1.44, "C2": 0.01, "C6": 0.74, "O7": -1.07, "C8": -0.05, "C10": 0.76, "C11": 0.02, "O15": -1.05, "C16": 0.02, "C20": 0.76, "O21": -1.05, "C22": -0.06, "C24": 0.74, "C25": 0.01, "O29": -1.07, "C30": 0.01, "C34": 0.74, "O35": -1.07, "C36": -0.06, "C38": 0.76, "C39": 0.02, "O43": -1.05}, "work_function_eV": {"the_layer_alone": 4.58, "with_it": 4.32}, "wavenumbers_cm-1": "18 25 32 37 38 46 48 57 66 69 73 74 80 84 89 97 118 139 169 170 170 195 205 208 223 241 242 260 263 264 280 282 289 377 383 384 432 432 435 455 456 457 542 542 545 625 626 648 655 656 668 675 676 687 759 761 763 934 934 935 936 937 938 997 997 999 1005 1007 1008 1013 1014 1015 1016 1017 1018 1181 1182 1184 1261 1261 1266 1337 1339 1340 1344 1345 1346 1395 1398 1399 1409 1409 1412 1420 1420 1421 1423 1423 1424 1446 1454 1456 1508 1508 1512 1538 1539 1554 2929 2940 2941 2956 2956 2957 2988 2989 2995 3013 3014 3014 3038 3041 3042 3051 3051 3052 3112 3112 3113", "to_the_nearest_spectators_Å": ["O7–I(l) 3.12", "H3–I(l) 3.43", "H26–I(l) 3.46"], "structure_Å": "Co1 0.00 0.00 5.93; C2 -3.01 -1.90 3.76; H3 -3.66 -1.01 3.67; H4 -2.52 -2.03 2.78; H5 -3.63 -2.78 3.96; C6 -1.98 -1.67 4.82; O7 -1.35 -0.55 4.73; C8 -1.75 -2.64 5.81; H9 -2.34 -3.55 5.76; C10 -0.82 -2.51 6.86; C11 -0.68 -3.61 7.87; H12 -1.31 -4.48 7.63; H13 -0.95 -3.23 8.86; H14 0.37 -3.93 7.92; O15 -0.07 -1.50 7.07; C16 -3.01 2.29 7.64; H17 -3.80 1.52 7.59; H18 -3.44 3.27 7.38; H19 -2.65 2.32 8.68; C20 -1.88 1.91 6.73; O21 -1.36 0.77 6.98; C22 -1.47 2.79 5.71; H23 -1.99 3.74 5.63; C24 -0.40 2.56 4.84; C25 0.01 3.61 3.84; H26 1.04 3.93 4.07; H27 0.03 3.19 2.83; H28 -0.65 4.48 3.86; O29 0.29 1.48 4.79; C30 3.29 -1.80 4.10; H31 4.37 -1.62 4.19; H32 3.08 -2.85 4.33; H33 2.99 -1.63 3.06; C34 2.50 -0.92 5.03; O35 1.23 -0.96 4.86; C36 3.16 -0.16 6.01; H37 4.24 -0.20 6.03; C38 2.51 0.62 6.98; C39 3.33 1.39 7.99; H40 3.01 1.11 9.01; H41 3.14 2.46 7.87; H42 4.40 1.20 7.88; O43 1.25 0.76 7.11; I(l) 0.04 -0.04 1.98; I(l) -3.41 2.04 2.11; I(l) 3.30 5.63 2.08"}, "notes": ["Co(acac)3* is bound differently on the clean face (C to 1 Si; C to 1 Co; O to 1 Si), so the two faces' values are of unlike states."], "run_times": ["a search for a fragment's layers with the learned potential PET-MAD (158 atoms): 3,680 s on 16 vCPUs (AMD EPYC).", "anneals by molecular dynamics, and relaxations with a learned potential, and not DFT (150 atoms): 153 s on one shared H100.", "relaxations with a learned potential, and not DFT, 2 runs (150 to 193 atoms): 2 to 3 s each on one shared H100.", "rev-vdW-DF2 relaxation of a slab in our DFT code, 8 runs (150 to 193 atoms): 108 to 2,432 s each on 16 vCPUs (AMD EPYC, Intel Xeon).", "rev-vdW-DF2 single point on a slab in our DFT code, with a search for lower electronic states, 3 runs (150 atoms): 118 to 2,638 s each on 16 vCPUs (AMD EPYC, Intel Xeon).", "a search for a fragment's poses with the learned potential PET-MAD (187 atoms): 3,023 s on 16 vCPUs (AMD EPYC).", "a search for a fragment's poses among spectators with the learned potential PET-MAD (193 atoms): 1,236 s on 16 vCPUs (AMD EPYC).", "a search for spectators' places around a held fragment with the learned potential PET-MAD (193 atoms): 319 s on 16 vCPUs (AMD EPYC).", "r²SCAN+rVV10 single point on a slab in our DFT code, with a search for lower electronic states, 2 runs (150 to 193 atoms): 407 to 717 s each on 16 vCPUs (AMD EPYC, Intel Xeon).", "optB88-vdW single point on a slab in our DFT code, with a search for lower electronic states, 2 runs (150 to 193 atoms): 166 to 332 s each on 16 vCPUs (AMD EPYC, Intel Xeon).", "RPBE single point on a slab in our DFT code, with a search for lower electronic states, 2 runs (150 to 193 atoms): 85 to 296 s each on 16 vCPUs (AMD EPYC, Intel Xeon).", "a run of our DFT code that needed more memory (193 atoms): 296 s on 16 vCPUs (AMD EPYC).", "rev-vdW-DF2 single point on a slab in our DFT code, with a search for lower electronic states (193 atoms): 417 s on 32 vCPUs (AMD EPYC).", "rev-vdW-DF2 force constants of an adsorbate by finite differences in our DFT code, 8 runs (193 atoms): 1,090 to 2,853 s each on 16 vCPUs (AMD EPYC, Intel Xeon)."]}